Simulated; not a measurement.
{"formula": "Cu2HgSiTe2Se2", "space_group": "C2", "property": "point defect", "of": {"defect": "Se vacancy"}, "method": {"name": "DD-RSH-CAM supercell at one k-point, with the atoms held where r²SCAN+rVV10 left them after a search in PBEsol, and corrected for its size", "program": "VASP 6.6.1, with our DFT code for the band gap and the permittivities, and pydefect 0.10.1 for the correction", "known_error": "Seven anion vacancies' levels were 0.2 eV from measured ones on average."}, "notes": ["Those differ slightly, which adds to the error of any difference between the runs, and can by itself fail a check.", "The remaining notes are on the crystal's structure and ground state.", "r²SCAN+rVV10 puts Cu's and Ag's filled d levels too high, so such a compound's gap is typically 0.6 to 1.1 eV too narrow, and can close."], "caution": "Some of these results are doubtful; see the notes after them.", "values": {"host_band_gap_eV": 1.09, "stable_charges": [0, -1, -2], "transition_levels": [{"charges": "0/-1", "above_valence_band_eV": 0.79, "below_conduction_band_eV": 0.3}, {"charges": "-1/-2", "above_valence_band_eV": 1.08, "below_conduction_band_eV": 0.01}]}, "structure": {"cell": {"a": 12.661, "b": 5.932, "c": 5.909, "beta": 116.7}, "sites": [["Cu", "4c", 0.2499, 0, 0.2774], ["Hg", "2a", 0, 0.507, 0], ["Si", "2b", 0, 0.0332, 0.5], ["Te", "4c", 0.1391, 0.7859, 0.8607], ["Se", "4c", 0.1297, 0.2366, 0.4011]], "relaxed_in": "r²SCAN+rVV10", "starting_structure": "a calculated one from the Open Quantum Materials Database"}, "ground_state": {"method": "r²SCAN+rVV10", "program": "our DFT code", "energy_above_hull_meV_per_atom": 31, "magnetic_order": "none"}, "notes_on_the_results": {"notes": ["Charges from +2 to −2 were calculated, in a supercell of 48 atoms whose images lie 11.0 Å apart. There, at one mean-value k-point, away from Γ, VASP relaxed 14 defect structures with PBEsol, and then, with r²SCAN+rVV10, the best at each charge that the defect held. A relaxation stops, often at its first step in the second functional, once it is predicted to gain under 4 meV more in the first or 8 meV in the second, and that gain is counted. One that runs out of steps may have up to 50 meV left. The size correction (after Kumagai and Oba) uses a static permittivity of 12.4 to 15.8 by axis, from our DFT code's perturbation theory with r²SCAN. That functional gives this crystal a direct gap of only 0.25 eV, so the permittivity is a rough one, from a coarse k-mesh that avoids the points of high symmetry.", "VASP then ran DD-RSH-CAM on three of the defect's structures and on the perfect cell, with the atoms held. Those are the states that were stable in r²SCAN or might become so, and the hybrid hasn't tested any other charge. The valence-band top is the perfect cell's highest level, moved by r²SCAN's step from its k-point to the true top, and the gap of 1.1 eV is DD-RSH-CAM's by our DFT code. These values leave out spin–orbit coupling, which narrows the ground state's gap by 0.06 eV. DD-RSH-CAM's share of exact exchange falls from 100% at short range to 8% at long range, which is the inverse of the crystal's electronic permittivity, and is half way between at 0.4 Å. In our tests DD-RSH-CAM gives Cu₂O its measured gap, but makes those of CuCl, CuBr and CuI 0.5 to 0.8 eV too wide.", "As the Fermi level rises through the gap, the defect's charge goes from 0 to −1, then −2. (0/−1) lies 0.79 eV above the valence-band top and 0.30 eV below the conduction-band bottom. (−1/−2) lies 1.08 eV above the valence-band top and 0.01 eV below the conduction-band bottom. No positive state was found to be stable in the gap.", "Counting from the valence-band top, the study from r²SCAN+rVV10's energies, in HSE06's gap of 0.8 eV, has (0/−1) at 0.80 eV. That puts (0/−1) 0.04 eV below HSE06's conduction-band bottom.", "At a charge of 0, one Hg atom nearby moves 2.5 Å, into the empty site, and then has 1 Si at 2.68 Å and 2 Cu at 2.73 Å. At a charge of −1, with one unpaired electron and 53% of the atoms' spin on one Si, one Hg, one Te and one Se, one Hg atom nearby moves 2.4 Å, into the empty site, and then has 2 Cu at 2.67 to 2.71 Å and 1 Si at 2.70 Å. At a charge of −2, one Hg atom nearby moves 1.7 Å towards the site, and then has 2 Cu at 2.71 Å and 1 Si at 3.18 Å.", "That near the conduction-band bottom, and at so high a charge, (−1/−2) may not lie in the gap at all, given the error of the correction for the cell's size.", "At a charge of 0 and −1 it has in effect become Hg on Se's site beside a vacancy of Hg. No barrier to that change was calculated, so a plain vacancy may persist, with other levels. Only the nearest neighbours are listed, so longer bonds may be left out."]}, "run_times": {"this_property": ["Our DFT code, r²SCAN DFPT permittivity and Born charges with their ground state (8 atoms, 200 k-points, 9×9×9 k-mesh for the density and further k-points of its own for the field's response): 2.8 min on 16 vCPUs (AMD EPYC).", "Our DFT code, RPA@r²SCAN dielectric matrix at one q-point with its ground state (8 atoms, 4 k-points, 827 empty bands, 150 eV screening cutoff): 37 s on 16 vCPUs (AMD EPYC).", "Our DFT code, DD-RSH-CAM single point (8 atoms, 75 k-points): 2.2 min on 16 vCPUs (AMD EPYC).", "Our DFT code, DD-RSH-CAM's screened stand-in single point with band energies (8 atoms, 75 k-points, bands at 1 k-point): 2.5 min on 16 vCPUs (AMD EPYC).", "Our DFT code, r²SCAN single point, 2 runs (8 atoms): 9 s (48 k-points) and 23 s (200 k-points) on 4 vCPUs (AMD EPYC).", "Our DFT code, r²SCAN single point with band energies (8 atoms, 135 k-points, bands at 172 k-points): 20 s on 16 vCPUs (AMD EPYC).", "Our DFT code, r²SCAN single point with band energies (8 atoms, 135 k-points, bands at 5 k-points): 14 s on 4 vCPUs (AMD EPYC).", "Our DFT code, HSE06 single point with band energies, 2 runs (8 atoms, 75 k-points): 95 s (bands at 1 k-point) and 2.4 min (bands at 5 k-points) on 16 vCPUs (AMD EPYC).", "Our DFT code, HSE06 single point (8 atoms, 75 k-points): 59 s on 16 vCPUs (AMD EPYC).", "Our DFT code, r²SCAN single point with band energies (8 atoms, 5×5×5 k-mesh, bands at 4 k-points): 13 s on 4 vCPUs (AMD EPYC 9R45).", "Our DFT code, r²SCAN DFPT permittivity and Born charges with their ground state (8 atoms, 50 k-points): 7.2 min on 4 vCPUs (AMD EPYC 9R45).", "Our DFT code, r²SCAN DFPT Γ-point phonons with their ground state (8 atoms, 50 k-points): 57 min on 4 vCPUs (Intel Xeon 6975P-C).", "pydefect, finite-size charge corrections, 16 runs: 2 to 3 s each on 4 vCPUs (AMD EPYC), summing to 42 s.", "Its runs, timed or not, include those on the perfect crystal, and the semilocal search for the defect's structures."]}}